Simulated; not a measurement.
{"formula": "Cu3AuS2", "space_group": "P1", "property": "electric field gradients and quadrupole couplings", "method": {"name": "r²SCAN", "program": "dft", "known_error": "These runs use's own PAW data, which differ from the ground state's."}, "notes": ["The gradients are for atoms at rest. Vzz is the tensor's principal value of largest size. A coupling is the size of eQVzz/h, for the isotope's tabulated quadrupole moment Q (Stone, IAEA, INDC(NDS)-0833, 2021). A site's number counts its element's sites in the structure's order.", "Spin–orbit coupling is left out, which can move the gradients at and beside Au. In our tests it moved some heavy elements' by next to nothing, and Bi's in Bi₂Se₃ by over half.", "The remaining notes are on the crystal's structure and ground state.", "r²SCAN puts Cu's and Ag's filled d levels too high, so such a compound's gap is typically 0.6 to 1.1 eV too narrow, and can close."], "structure": {"cell": {"a": 4.015, "b": 4.547, "c": 5.902, "alpha": 86.36, "beta": 88.67, "gamma": 77.95}, "sites": [["Cu", "1a", 0, 0, 0], ["Cu", "1a", 0.2867, 0.4772, 0.5858], ["Cu", "1a", 0.5649, 0.4271, 0.1937], ["Au", "1a", 0.7389, 0.9255, 0.5813], ["S", "1a", 0.4462, 0.1893, 0.8871], ["S", "1a", 0.992, 0.6392, 0.2781]], "relaxed_in": "r²SCAN", "starting_structure": "a calculated one from the Alexandria database"}, "values": {"sites": {"Cu1": {"Vzz_1e21_V_per_m2": 8.96, "asymmetry": 0.31, "isotope": "63Cu", "quadrupole_coupling_size_MHz": 47.7, "highest_NQR_line_MHz": 24.2}, "Cu2": {"Vzz_1e21_V_per_m2": -6.27, "asymmetry": 0.11, "isotope": "63Cu", "quadrupole_coupling_size_MHz": 33.4, "highest_NQR_line_MHz": 16.7}, "Cu3": {"Vzz_1e21_V_per_m2": 6.06, "asymmetry": 0.43, "isotope": "63Cu", "quadrupole_coupling_size_MHz": 32.2, "highest_NQR_line_MHz": 16.6}, "Au": {"Vzz_1e21_V_per_m2": -34.7, "asymmetry": 0.32, "Vzz_axis": "towards a neighbouring S", "isotope": "197Au", "quadrupole_coupling_size_MHz": 459, "highest_NQR_line_MHz": 234}, "S1": {"Vzz_1e21_V_per_m2": 6.74, "asymmetry": 0.63, "isotope": "33S", "quadrupole_coupling_size_MHz": 11.3, "highest_NQR_line_MHz": 6.02}, "S2": {"Vzz_1e21_V_per_m2": 5.76, "asymmetry": 0.79, "isotope": "33S", "quadrupole_coupling_size_MHz": 9.67, "highest_NQR_line_MHz": 5.31}}}, "ground_state": {"method": "r²SCAN", "program": "dft", "energy_above_hull_meV_per_atom": 48, "magnetic_order": "none"}, "notes_on_the_results": {"notes": ["By Löwdin's projections in the DFT code, Au's d orbitals hold 9.70 electrons, and dxy + dx²−y² − (dxz + dyz)/2 − dz² is +0.21, with z along the axis of Vzz. These counts move charge from anions to cations, so they compare only between sites with like neighbours, and to about 0.03 electron. A positive imbalance makes Vzz more positive, but uneven p orbitals, which aren't counted, often outweigh it.", "The gradient at Au is less sure than the known error says. Those of linear gold(I) were 11 to 38% too small, and those of square-planar gold(III) up to 1.9 mm/s off, most of all where the measured one is near zero."]}, "run_times": {"this_property": ["r²SCAN single point with electric field gradients (6 atoms, 360 k-points): 43 s on 4 vCPUs (Intel Xeon).", "r²SCAN single point (6 atoms, 360 k-points): 47 s on 4 vCPUs (AMD EPYC).", "Together these used 6.0 vCPU-minutes."]}}